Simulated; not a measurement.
{"film": "amorphous InGaZnO₄ of low density (5.24 g/cm³)", "defect": "one or two trapped holes", "series": "Trapped holes in amorphous InGaZnO₄ of low density (5.24 g/cm³), from site to site", "method": "Plane-wave PAW DFT in our DFT code, at the one k-point (¼, ¼, ¼) and at the film's own fixed lattice. r²SCAN found the structures, with the middle of a smooth cutoff at 330 eV in the searches and then at 540 eV. HSE06, DD-PBE0 and HISS are single points at those structures, at 510 eV. DD-PBE0 has 1/ε∞ = 0.307 of exact exchange, by the film's calculated ε∞, and HISS is a double range-separated hybrid. An even number of electrons was relaxed without spin, and then tested for a lower magnetic state in r²SCAN, but not in the hybrids. \"HSE06, relaxed\" is no single point, but has each structure converged again in HSE06. At each charge DFT relaxed starting structures about the site. Where a first round of those gave a form of the wanted sort, with an even number of electrons, a learned potential proposed more. The lowest form of that sort was taken, which needn't be the lowest in the cell. Where hops were searched, it then settled, step by step, into any lower minimum that it reaches with its charge kept, either over less than 0.2 eV or, if that minimum is no hop away, by a way no higher than its lowest hop. The film wasn't annealed about it. No atom comes or goes, and charge 0 is the perfect film. At +2 two O are bonded, as a peroxide. The first starts lay within about 3.5 Å of the chosen O, and were followed wherever they relaxed to. At +1 one hole is trapped, within 4.2 Å of the chosen O, and may lie on other atoms. A single hole counts as trapped if two atoms have at least 0.45 of its spin in r²SCAN, by Hirshfeld's moments. r²SCAN tends to spread a hole, and to distort the film too little about it. It may find none where a hybrid would, and the hybrids' single points may bind one too weakly. That, or a missed form, would make the correlation energy U too low. So a hole was also relaxed in HSE06 directly, with the metals pushed back from one O near the defect, and the spin set there. It began from r²SCAN's lowest minimum, or from the form with no hole, and r²SCAN's starts may include its result. In \"HSE06, relaxed\", levels and comparisons between sites take the lower of the two forms, unless that hole went over 4.2 Å away. Where it's over 0.1 eV the lower, those comparisons leave out the other methods' values that involve this charge, as a film's means always do. They leave out those values in every method where HSE06's hole didn't stay at the defect, and r²SCAN's lies over 0.2 eV above one that spread or went elsewhere. A formation energy has the Fermi level at the same method's conduction edge and has Kumagai and Oba's correction for a charge's images. A level (q/q′) is the Fermi level at which those charges' lowest forms tie. Unless they say otherwise, levels are counted from the same method's conduction edge in the perfect cell, with its atoms at rest, so a positive one is in the band. The valence edge is that cell's highest filled level, and a level under it means that the holes would rather be in the band. Two charges' forms may lie at different places, and what is calculated from both then includes the energy of that move. The edges are from a 2×2×2 mesh through Γ. Electrons that spread over more than a quarter of the atoms are the band's, and give no value. Atoms' charges and spins, lengths and harmonic wavenumbers are r²SCAN's, the last with all but the defect's own atoms held. A free energy adds the ideal gases, those atoms' modes and an O₂'s spin states, less the chosen O's three modes for each O of the film that those atoms include or replace, and no other change in the film's vibrations or edges. To see whether the glass itself had relaxed, each of r²SCAN's forms was undone and relaxed, which can miss a gain. A form one hop away wasn't, and may include one. It's the end of a hop that was recorded, and others may end lower. In, Ga and Zn count as bonded to O, F or N within 2.65, 2.35 and 2.5 Å, and to Cl within 0.35 more. Two anions are bonded within 2.1 Å, or 2.3 with Cl. A metal's count of O leaves out an added O₂. Its bond to O is broken or made if it passes that length by 0.15 Å on both sides. Coordinates are in Å from the middle of the defect's anions, or from the O that has most of a lone hole, as are a form's distances to the chosen site and to other forms. The film's change leaves out any atom that is added or taken out, with its bonds.", "film's_making": "The film is modelled by 8 cubic, periodic and stoichiometric cells of 168 atoms, with no surface and no hydrogen of their own. A learned potential cooled each from a melt, at 10 K/ps from 1,900 to 700 K, in a swollen box that it then released, which left it less dense, with wider voids. r²SCAN relaxed the cells to zero pressure, though a cube keeps a shear stress of about 1 GPa, and aged them: it put a vacancy (neutral, and +2) or a proton at each O, or a hydride beside each metal atom, relaxed, undid that and relaxed again, and kept any form that was over 0.04 eV lower with no O–O or metal–metal bond. A wider search can still find lower ones. A sputtered or ALD film isn't made so, and its structure may differ.", "known_errors": "At 30 sites of ten such defects in three compositions, r²SCAN's search was repeated with up to twice the starts and other random shakes. Of their 55 forms, 51 kept their energy within 0.05 eV. The other four differed by 0.3 to 0.5 eV (20 to 35% of r²SCAN's mean gap), two each way, so a search can miss a lower form. In cells four times as large, relaxed again in r²SCAN at the lower cutoff and with no new search, 55 formation energies moved by 0.13 eV, and 39 levels by 0.12 (root mean squares; both about 9% of that gap). Those of charged added O, of two holes and of two trapped electrons moved by up to 0.5. One lone hole spread further there. At the same structures, 16 r²SCAN levels differed in VASP by 0.04 eV, and 47 formation energies by 0.08 (root mean squares; 3 and 6% of that gap). From each method's conduction edge, 27 two-electron levels of added O, and of N, F or Cl in an O's place, lay on average 0.60 eV higher in r²SCAN than in the RPA with G₀W₀'s edge, and 0.42 higher in HSE06 (20 and 14% of G₀W₀'s gap). DD-PBE0's and HISS's differed from the RPA's by 2 and 4% of it (root mean squares).", "lab_check": "No energy or level of this defect in an amorphous film was compared with a measurement, so those and their trends with composition are unchecked. We found no sound measured energy of a peroxide of In, Ga or Zn. In crystals, the enthalpies of making Li₂O₂, SrO₂ and BaO₂ from their metals' oxides and O₂ were compared with measured ones, at 298 K and with r²SCAN's harmonic modes. HSE06's were too high by 0.29 eV for each added O (a root mean square; 49% of their size), which misses our bar of 0.2 eV, DD-PBE0's by 49%, HISS's by 41% and r²SCAN's by 27%. HSE06's changes between metals were off by 17% of the measured changes, within our bar of 50%. In crystalline β-Ga₂O₃ a spin resonance is put down to a hole that traps itself on one O, though that is disputed. r²SCAN's search found none there, which is a miss. HSE06's direct relaxation was added after that, and so doesn't count, but traps one, with its level 0.14 eV (3% of the gap) over the valence edge. HSE06's gap of amorphous InGaZnO₄ is 21% under measured ones, and DD-PBE0's and HISS's are 8 to 9% over.", "cell": {"atoms": "In24 Ga24 Zn24 O96", "side_Å": 13.47, "film's_density_g/cm³": 5.24}, "site": "cell 3, site 164, an O that was chosen for having the largest share of its cell's highest filled level in r²SCAN", "that_O_in_the_perfect_film": {"its_metals_(and_how_many_O_each_has)": "Ga at 1.88 Å (5 O), Zn at 1.90 Å (4 O), In at 2.06 Å (6 O)", "Bader_charge_e": -1.31, "electron's_potential_energy_over_the_mean_at_O_eV": 1.08, "atoms_within_3.5_Å_of_it_xyz": "O 0.00 0.00 0.00; Ga -0.68 -0.58 1.65; Zn -0.60 -0.80 -1.61; In 1.71 0.89 -0.74; O 0.91 2.51 0.51; O 0.72 -1.72 2.02; O -0.47 1.03 2.57; O 0.60 0.24 -2.76; O -0.56 -2.68 -0.89; O -2.44 -1.09 1.17; Ga -0.59 2.46 1.49; O 2.82 0.55 1.12; Ga 2.45 -1.10 1.81; O -2.44 -0.79 -2.02; O -2.11 2.55 0.35"}, "cell's_gap_eV": {"r²SCAN": 1.25, "HSE06": 2.36, "DD-PBE0": 3.6, "HISS": 3.22, "HSE06, relaxed": 2.39}, "calculated_static_permittivity_in_the_correction": 10.0, "charges": [{"charge": "+2", "starting_structures": "44, of which 6 shared their charge with a band, or had no bond to hold it", "it_is": "a peroxide ion", "bonds": ["O–O at 1.505 Å"], "its_anions": [{"atom": "O", "its_metals_(and_how_many_O_each_has)": "In at 2.30 Å (6 O), In at 2.59 Å (6 O), In at 2.64 Å (6 O)", "Bader_charge_e": -0.72}, {"atom": "O", "its_metals_(and_how_many_O_each_has)": "Zn at 2.03 Å (3 O), Ga at 2.19 Å (5 O), In at 2.29 Å (6 O)", "Bader_charge_e": -0.74}], "from_the_chosen_site_Å": 1.41, "film's_change": {"furthest_move": "O by 1.16 Å", "move_over_0.5_Å": "5 O, 2 Zn and 1 In", "bonds_broken": "2 In–O", "bonds_made": "1 In–O and 1 Zn–O"}, "atoms_within_3.5_Å_xyz": "O 0.14 -0.69 -0.26; O -0.14 0.69 0.26; Zn -1.13 1.14 -1.45; Ga -0.88 0.48 2.31; In 1.51 2.14 -0.39; O 0.63 -0.51 2.54; In 0.79 -2.24 1.31; O 0.37 1.77 -2.33; In 2.52 -1.31 -1.09; O -2.62 0.17 1.67; O -2.76 0.39 -1.45; O 2.81 -1.23 0.99; Ga 2.35 0.13 2.23; O 2.79 0.85 -1.44; In -0.50 -2.51 -2.06; O 1.23 -3.00 -0.65; O 1.18 -1.28 -2.87; O 2.51 1.82 1.54", "its_own_atoms'_wavenumbers_cm⁻¹": [806, 469, 366, 344, 234, 213], "formation_energy_eV": {"r²SCAN": 2.87, "HSE06": 3.16, "DD-PBE0": 4.23, "HISS": 3.98, "HSE06, relaxed": 3.28}, "of_which_the_images'_correction_in_r²SCAN_eV": 0.58}, {"charge": "+1", "starting_structures": "11", "atoms_with_at_least_0.1_of_the_hole's_spin": [{"atom": "O", "its_metals_(and_how_many_O_each_has)": "Zn at 1.92 Å (4 O), Ga at 2.01 Å (5 O), In at 2.18 Å (6 O)", "Bader_charge_e": -0.95, "spin": 0.57}, {"atom": "O", "its_metals_(and_how_many_O_each_has)": "Zn at 1.95 Å (4 O), In at 2.09 Å (5 O), In at 2.17 Å (6 O)", "Bader_charge_e": -1.23, "spin": 0.12, "from_the_first_Å": 2.75}], "from_the_chosen_site_Å": 0.13, "film's_change": {"furthest_move": "O by 0.38 Å"}, "atoms_within_3.5_Å_xyz": "O 0.00 0.00 0.00; Zn -0.65 -0.74 -1.64; Ga -0.78 -0.57 1.77; In 1.74 0.94 -0.90; O 0.63 2.46 0.17; O 0.70 -1.63 1.94; O -0.42 -2.55 -0.95; O -0.52 1.12 2.50; O 0.55 0.32 -2.75; O -2.50 -0.98 1.12; Ga -0.70 2.53 1.41; O 2.74 0.65 1.02; Ga 2.43 -1.02 1.70; O -2.47 -0.77 -2.06; O -2.22 2.63 0.28", "formation_energy_eV": {"r²SCAN": 1.37, "HSE06": 1.78, "DD-PBE0": 2.3, "HISS": 2.14, "HSE06, relaxed": 1.79}, "of_which_the_images'_correction_in_r²SCAN_eV": 0.14, "the_hole_as_it_relaxed_in_HSE06_directly,_with_that_method's_lengths_and_spins": {"atoms_with_at_least_0.1_of_the_hole's_spin": [{"atom": "O", "its_metals_(and_how_many_O_each_has)": "Zn at 1.98 Å (4 O), Ga at 2.03 Å (5 O), In at 2.21 Å (6 O)", "spin": 0.76}, {"atom": "O", "its_metals_(and_how_many_O_each_has)": "Ga at 1.82 Å (5 O), Ga at 1.86 Å (4 O), In at 2.14 Å (6 O)", "spin": 0.13, "from_the_first_Å": 2.45}], "from_the_chosen_site_Å": 0.17, "from_the_other_charges'_forms_Å": {"+2": 1.3}, "film's_change": {"furthest_move": "O by 0.42 Å"}, "formation_energy_eV": {"HSE06, relaxed": 1.79}}}], "between_the_charges'_forms_in_r²SCAN_Å": {"+2 and +1": 1.4}, "levels_from_the_conduction_edge_eV": {"(+2/0)": {"r²SCAN": -1.44, "HSE06": -1.58, "DD-PBE0": -2.11, "HISS": -1.99, "HSE06, relaxed": -1.64}, "(+2/+1)": {"r²SCAN": -1.51, "HSE06": -1.38, "DD-PBE0": -1.93, "HISS": -1.84, "HSE06, relaxed": -1.48}, "(+1/0)": {"r²SCAN": -1.37, "HSE06": -1.78, "DD-PBE0": -2.3, "HISS": -2.14, "HSE06, relaxed": -1.79}}, "those_levels_over_the_valence_edge_eV": {"(+2/0)": {"r²SCAN": -0.19, "HSE06": 0.78, "DD-PBE0": 1.49, "HISS": 1.23, "HSE06, relaxed": 0.75}, "(+2/+1)": {"r²SCAN": -0.26, "HSE06": 0.98, "DD-PBE0": 1.67, "HISS": 1.38, "HSE06, relaxed": 0.91}, "(+1/0)": {"r²SCAN": -0.12, "HSE06": 0.57, "DD-PBE0": 1.3, "HISS": 1.08, "HSE06, relaxed": 0.59}}, "correlation_energy_U,_the_second_electron's_level_less_the_first's_eV": {"r²SCAN": 0.14, "HSE06": -0.4, "DD-PBE0": -0.37, "HISS": -0.31, "HSE06, relaxed": -0.31}, "notes": ["In r²SCAN the level (+2/0) is under the valence edge, so that charge's holes would rather be in the band.", "In r²SCAN the level (+2/+1) is under the valence edge, so that charge's holes would rather be in the band.", "In r²SCAN the level (+1/0) is under the valence edge, so that charge's holes would rather be in the band."], "note_on_the_runs": "A run of rough relaxations has up to four, with the time of all and the steps of the longest.", "run_times": ["rough r²SCAN relaxations of a search, in our DFT code, 31 runs (168 atoms): 118 to 2,646 s each on 4 vCPUs (AMD EPYC, Intel Xeon).", "relaxations with a learned potential, and not DFT (168 atoms): 6 s on one shared H100.", "r²SCAN relaxation and single point, in our DFT code, 3 runs (168 atoms): 263 to 990 s each on 8 vCPUs (AMD EPYC, Intel Xeon).", "single points in HSE06, DD-PBE0, HISS, with the search for lower states, in our DFT code, 2 runs (168 atoms): 42 to 135 s each on one H100.", "HSE06 relaxation and single point, in our DFT code, 3 runs (168 atoms): 44 to 78 s each on one H100.", "r²SCAN force constants by finite differences, in our DFT code, 2 runs (168 atoms): 593 to 739 s each on 8 vCPUs (Intel Xeon).", "rough r²SCAN relaxations of a search, in our DFT code (168 atoms): 80 s on 8 vCPUs (AMD EPYC).", "single points in HSE06, DD-PBE0, HISS, with the search for lower states, in our DFT code (168 atoms): 42 s on one H200.", "HSE06 relaxation and single point, in our DFT code (168 atoms): 24 s on one H200.", "single points in r²SCAN, HSE06, DD-PBE0, HISS, with the search for lower states, in our DFT code (168 atoms): 137 s on one H200.", "single points in HSE06, with the search for lower states, in our DFT code (168 atoms): 43 s on one H200."]}